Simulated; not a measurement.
{"formula": "BaSiN2", "space_group": "Cmce", "property": "point defect", "of": {"defect": "Si on N's site", "site": ["N", "8f", 0, 0.1012, 0.4201]}, "method": {"name": "HSE06 supercell at one k-point, with the atoms held where r²SCAN left them after a search in PBEsol, and corrected for its size", "program": "VASP 6.6.1, with our DFT code for the band gap and the permittivities, and pydefect 0.10.1 for the correction", "known_error": "This sort of defect wasn't checked systematically, but donors' levels deeper than 0.1 eV were 0.3 eV from measured ones on average, and anion vacancies' 0.5 eV."}, "notes": ["VASP then ran HSE06 on six of the defect's structures and on the perfect cell, with the atoms held. Those are the states that were stable in r²SCAN or might become so, and the hybrid hasn't tested any other charge. The valence-band top is the perfect cell's highest level, moved by r²SCAN's step from its k-point to the true top, and the gap of 4.1 eV is HSE06's by our DFT code.", "Only the nearest neighbours are listed, so longer bonds may be left out.", "The remaining notes are on the crystal's structure and ground state.", "The gap in r²SCAN is typically 20 to 30% too narrow, by our tests."], "caution": "Some of these results are doubtful; see the notes after them.", "values": {"host_band_gap_eV": 4.12, "stable_charges": [3, 0, -1], "further_charges_may_be_stable": true, "transition_levels": [{"charges": "+3/0", "above_valence_band_eV": 1.0, "below_conduction_band_eV": 3.12}, {"charges": "0/-1", "above_valence_band_eV": 1.99, "below_conduction_band_eV": 2.13}]}, "structure": {"cell": {"a": 5.612, "b": 11.447, "c": 7.594}, "sites": [["Ba", "8f", 0, 0.1639, 0.0639], ["Si", "8f", 0, 0.0487, 0.6402], ["N", "8e", 0.25, 0.4045, 0.25], ["N", "8f", 0, 0.1012, 0.4201]], "relaxed_in": "r²SCAN", "starting_structure": "a measured one from the Crystallography Open Database"}, "ground_state": {"method": "r²SCAN", "program": "our DFT code", "energy_above_hull_meV_per_atom": 0, "magnetic_order": "none"}, "notes_on_the_results": {"notes": ["Charges from +3 to −1 were calculated, in a supercell of 64 atoms whose images lie 9.9 Å apart. There, at one mean-value k-point, away from Γ, VASP relaxed 17 defect structures with PBEsol, and then, with r²SCAN, the best at each charge that the defect held. A relaxation stops, often at its first step in the second functional, once it is predicted to gain under 4 meV more in the first or 8 meV in the second, and that gain is counted. One that runs out of steps may have up to 50 meV left. The size correction (after Kumagai and Oba) uses a static permittivity of 14.2 to 15.8 by axis. Of two sites it is on the one that is lowest at a charge of −1, by 0.09 eV in PBEsol. Its other charges were started only there, and on another site its levels may differ.", "As the Fermi level rises through the gap, the defect's charge seems to go from +3 to 0, then −1. (+3/0) lies 1.00 eV above the valence-band top and 3.12 eV below the conduction-band bottom. It takes more than one electron at once (negative U), and there the charge +2 lies 0.60 eV higher and +1 lies 0.12 eV higher. (0/−1) lies 1.99 eV above the valence-band top and 2.13 eV below the conduction-band bottom.", "Counting from the valence-band top, the study from r²SCAN's energies, in the same gap, has (+3/+1) at 0.98 eV; (+1/0) at 0.99 eV; (0/−1) at 2.09 eV.", "At a charge of −1, it has 2 Si at 2.22 Å and 4 Ba at 2.81 to 3.02 Å, where N had 2 Si at 1.78 Å and 4 Ba at 2.80 to 2.90 Å, and lies 0.5 Å off the site. At a charge of 0, with one unpaired electron and 48% of the atoms' spin on one Si, it has 2 Si at 2.26 Å and 4 Ba at 2.86 to 3.04 Å, where N had 2 Si at 1.78 Å and 4 Ba at 2.80 to 2.90 Å, and lies 0.5 Å off the site. At a charge of +3, it has 2 N at 1.85 to 1.91 Å, where N had 2 Si at 1.78 Å (of which 2 Si are now 2.28 to 2.30 Å away), and lies 1.0 Å off the site, and one Ba atom has moved 0.8 Å away from the defect's site.", "The study in r²SCAN has these doubts, which the hybrid hasn't tested. A separate search, for the crystal's doping limits, found this defect lower, with a formation energy at the valence-band top of 3.10 eV at a charge of +1, though perhaps on another site. So a stable charge or a level may be missing or wrong here.", "HSE06 often makes so wide a gap too narrow, by a few tenths of an eV or, in the widest, by over 2 eV, so levels may lie further from one edge or both than is given, and one just inside the true gap may be missed."]}, "run_times": {"this_property": ["Our DFT code, r²SCAN single point (16 atoms, 45 k-points): 7 s on 4 vCPUs (AMD EPYC).", "Our DFT code, HSE06 single point with band energies (16 atoms, 32 k-points, bands at 4 k-points): 44 s on 16 vCPUs (AMD EPYC).", "Our DFT code, r²SCAN single point with band energies (16 atoms, 90 k-points, bands at 4 k-points): 12 s on 4 vCPUs (AMD EPYC).", "Our DFT code, r²SCAN DFPT Γ-point phonons, permittivity and Born charges with their ground state (16 atoms, 45 k-points, further k-points of its own for the field's response): 33 s on 16 vCPUs (AMD EPYC).", "pydefect, finite-size charge corrections, 29 runs: 2 to 6 s each on 4 vCPUs, summing to 83 s.", "Its runs, timed or not, include those on the perfect crystal, and the semilocal search for the defect's structures."]}}